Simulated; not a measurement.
{"formula": "BaRe2O8·H2O", "space_group": "P-1", "property": "surface energy and band edges", "of": {"face": "(0 1 0)", "termination": "half a plane of O2H4, with O at 0.22 Å beneath it as cut"}, "method": {"name": "r²SCAN on a slab, with HSE06 for the band edges that are marked so", "program": "dft", "known_error": "In our tests on ten faces, ionisation energies were on average 0.4 eV off in HSE06 and 0.8 in r²SCAN, and up to 1.1 and 1.7 too low (MgO), and seven faces' affinities 0.3 and 0.4 eV off on average, and up to 0.9 and 1.2; the surface energy is untested."}, "notes": ["The band edges are the crystal's own, and leave out the face's states in the gap.", "The cut leaves half of one plane on each side, and a face that ends in a whole plane can have very different values.", "The cut breaks 3.5 Ba–O (2.71 to 2.76 Å) bonds per nm², besides 7.1 H···O (1.82 to 2.00 Å) hydrogen bonds, for the two new faces together.", "The slab is bare and stoichiometric. A learned potential (PET-OMat) chose its cut and starting positions, from which r²SCAN relaxed it, with its middle held. A reconstruction may have been missed.", "The values leave out spin–orbit coupling.", "The remaining notes are on the crystal's structure and ground state.", "The gap in r²SCAN is typically 20 to 30% too narrow, by our tests."], "caution": "Some of these results are doubtful; see the notes after them.", "values": {"surface_energy_J_per_m2": 0.28, "ionisation_energy_eV": 8.22, "electron_affinity_eV": 3.69, "ionisation_energy_hse06_eV": 8.99, "electron_affinity_hse06_eV": 3.38, "gap_at_face_eV": 4.07, "filled_surface_states_above_valence_top_eV": 0.27, "empty_surface_states_below_conduction_bottom_eV": 0.2, "tensile_surface_stress_averaged_over_directions_N_per_m": 0.0, "outer_atoms_move_out_from_slab_middle_A": {"H": {"least": -0.53, "greatest": 0.53}, "O": 0.38}}, "structure": {"cell": {"a": 7.324, "b": 7.461, "c": 15.476, "alpha": 90.22, "beta": 95.51, "gamma": 91.1}, "sites": [["Ba", "2i", 0.2234, 0.3026, 0.3633], ["Ba", "2i", 0.2273, 0.6716, 0.8625], ["Re", "2i", 0.2322, 0.7925, 0.4945], ["Re", "2i", 0.2372, 0.1924, 0.9863], ["Re", "2i", 0.273, 0.6329, 0.1457], ["Re", "2i", 0.3179, 0.3465, 0.6499], ["O", "2i", 0.0116, 0.915, 0.7549], ["O", "2i", 0.0795, 0.861, 0.5659], ["O", "2i", 0.0802, 0.162, 0.0617], ["O", "2i", 0.1255, 0.6296, 0.4269], ["O", "2i", 0.1413, 0.3212, 0.9014], ["O", "2i", 0.1518, 0.4743, 0.201], ["O", "2i", 0.1973, 0.5161, 0.6948], ["O", "2i", 0.2059, 0.6144, 0.0364], ["O", "2i", 0.248, 0.3231, 0.5413], ["O", "2i", 0.2392, 0.8498, 0.1803], ["O", "2i", 0.2796, 0.1427, 0.6994], ["O", "2i", 0.2986, -0.0107, 0.9453], ["O", "2i", 0.3013, 0.9706, 0.4335], ["O", "2i", 0.42, 0.7036, 0.5547], ["O", "2i", 0.4309, 0.2966, 0.0373], ["O", "2i", 0.4492, 0.6058, 0.3396], ["O", "2i", 0.4954, 0.4085, 0.8389], ["O", "2i", 0.4842, 0.1434, 0.2437], ["H", "2i", 0.0589, 0.0067, 0.2108], ["H", "2i", 0.0909, 0.9967, 0.7255], ["H", "2i", 0.4043, 0.0629, 0.207], ["H", "2i", 0.4375, 0.9409, 0.723]], "relaxed_in": "r²SCAN", "starting_structure": "a measured one from the Crystallography Open Database", "slab": {"atoms": 168, "thickness_A": 22.4, "surface_cell": {"a": 7.32, "b": 15.48, "gamma": 84.5}}}, "ground_state": {"method": "r²SCAN", "program": "dft", "energy_above_hull_meV_per_atom": 0, "magnetic_order": "none"}, "notes_on_the_results": {"notes": ["Relaxing moves H atoms by up to 1.9 Å, so the values are of a face that has rearranged, and may no longer end as it was cut."]}, "run_times": {"this_property": ["The learned potential PET-OMat, first guess at the structure, which DFT may not use (56 atoms): 22 s on 4 vCPUs (AMD EPYC).", "The learned potential PET-OMat, screening and relaxations of candidate slabs, 4 runs: from 6.5 min (at most 128 atoms, 1 face) to 25 min (at most 128 atoms, 11 faces) on 16 vCPUs (AMD EPYC), summing to 47 min.", "r²SCAN relaxation in a fixed cell, 7 runs (cell with vacuum): from 83 s (56 atoms, 9 k-points, 10 steps) to 5.6 min (112 atoms, 6 k-points, 9 steps) on 16 vCPUs (Intel Xeon), summing to 23 min.", "r²SCAN single point, 15 runs: from 16 s (56 atoms, 4 k-points, cell with vacuum) to 2.2 min (168 atoms, 6 k-points, cell with vacuum) on 16 vCPUs (Intel Xeon), summing to 15 min.", "r²SCAN single point with band energies, 5 runs: from 12 s (56 atoms, 9 k-points, bands at 1 k-point) to 4.0 min (112 atoms, 9 k-points, bands at 20 k-points, cell with vacuum) on 16 vCPUs, summing to 10 min.", "HSE06 single point with band energies (56 atoms, 9 k-points, bands at 4 k-points): 66 s on 32 vCPUs (Intel Xeon).", "HSE06 single point, 3 runs (cell with vacuum): from 76 s (56 atoms, 4 k-points) to 3.2 min (112 atoms, 2 k-points) on 16 vCPUs (Intel Xeon), summing to 6.1 min.", "Together these used 27 vCPU-hours.", "These runs were for 4 cuts of its faces together."]}}